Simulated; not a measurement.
{"formula": "MoSeS", "space_group": "R3m", "property": "point defect", "of": {"defect": "Sm on Mo's site"}, "method": {"name": "HSE06 supercell at one k-point, with the atoms held where r²SCAN+rVV10 left them after a search in PBEsol, and corrected for its size, with the 4f electrons of Sm held in the core, as many as Sm³⁺ has, with a higher spin's energy counted from its closed shell's by a second code", "program": "VASP 6.6.1, with our DFT code for the band gap and the permittivities, our DFT code for the step to the valence-band top, our DFT code for the energy of a higher spin against its closed shell, and pydefect 0.10.1 for the correction", "known_error": "This sort of defect wasn't checked systematically, but donors' levels deeper than 0.1 eV were 0.3 eV from measured ones on average, and anion vacancies' 0.5 eV; any level at which the 4f shell of Sm gains or loses an electron is missing, and so is any charge that needs one. Any check of this hybrid's levels against measurement, here or in the notes, used r²SCAN's step from the supercell's highest filled level to the valence-band top. None was repeated with the hybrid's own step, which is used here. That step is calculated in our DFT code, and is taken to be the same in VASP. None of those checks against measurement had a state whose energy was counted from its closed shell's by a second code, as one is here."}, "notes": ["Charges from +1 to −1 were calculated, in a supercell of 48 atoms whose images lie 9.8 Å apart. There, at one mean-value k-point, away from Γ, VASP relaxed ten defect structures with PBEsol, and then, with r²SCAN+rVV10, the best at each charge that the defect held. A relaxation stops, often at its first step in the second functional, once it is predicted to gain under 4 meV more in the first or 8 meV in the second, and that gain is counted. One that runs out of steps may have up to 50 meV left. The size correction (after Kumagai and Oba) uses a static permittivity of 6.6 to 16.0 by axis.", "No charge more negative than −1 was calculated, though it may reach one, so a level may be missing. This Sm has three valence electrons fewer than the Mo that it replaces, so the defect could take electrons as far as a charge of −3, and may well have further acceptor levels. Only the nearest neighbours are listed, so longer bonds may be left out."], "caution": "Some of these results are doubtful; see the notes after them.", "values": {"host_band_gap_eV": 1.38, "stable_charges": [0, -1], "further_charges_may_be_stable": true, "transition_levels": [{"charges": "0/-1", "above_valence_band_eV": null, "below_conduction_band_eV": null}]}, "structure": {"cell": {"a": 3.241, "c": 19.07}, "sites": [["Mo", "3a", 0, 0, 0], ["Se", "3a", 0, 0, 0.2447], ["S", "3a", 0, 0, 0.4131]], "relaxed_in": "r²SCAN+rVV10", "starting_structure": "a calculated one from the Open Quantum Materials Database"}, "ground_state": {"method": "r²SCAN+rVV10", "program": "our DFT code", "energy_above_hull_meV_per_atom": 7, "magnetic_order": "none"}, "notes_on_the_results": {"notes": ["VASP then ran HSE06 on three of the defect's structures and on the perfect cell, with the atoms held. Those are the states that were stable in r²SCAN or might become so, and the hybrid hasn't tested any other charge. The valence-band top is the perfect cell's highest level, moved by HSE06's own step from its k-point to the true top, and the gap of 1.4 eV is HSE06's by our DFT code. The step from the perfect cell's highest filled level to the valence-band top is 0.53 eV, by two HSE06 runs in our DFT code on r²SCAN+rVV10's structures: the perfect supercell at its one k-point, and the crystal's own cell on a k-mesh. Having only one k-point shifts that level, usually downwards through the exact exchange, and counting the step from it cancels that error.", "A carrier is widely spread in the hybrid. In so small a cell its exchange with itself and the size correction then make its level too deep, so that isn't settled. In our tests such acceptors came out 0.15 to 0.35 eV deeper than measured.", "As the Fermi level rises through the gap, the defect's charge goes from 0 to −1. (0/−1) isn't settled, and came out 0.20 eV above the valence-band top and 1.18 eV below the conduction-band bottom. No positive state was found to be stable in the gap (though the crossing (+1/0) lies only 0.32 eV inside the valence band).", "Counting from the valence-band top, the study from r²SCAN+rVV10's energies, in the same gap, has (0/−1) not settled.", "At a charge of −1, it has 3 S at 2.62 Å and 3 Se at 2.79 Å, where Mo had 3 S at 2.41 Å and 3 Se at 2.52 Å. At a charge of 0, with one unpaired electron and 82% of the atoms' spin on six Mo, it has 3 S at 2.62 Å and 3 Se at 2.81 Å, where Mo had 3 S at 2.41 Å and 3 Se at 2.52 Å, and lies 0.3 Å off the site.", "Where a closed shell's last filled and first empty orbitals lay close in energy and were at least partly localised, our DFT code relaxed it in r²SCAN+rVV10 both without spin and as a triplet. For the charge of +1, where they lay 0.30 eV apart, the triplet was then relaxed in VASP too, and there it lies 0.29 eV lower than the closed shell once the spread carriers have moved with the band edges (0.05 eV lower before), and so takes its place. For the charge of −1, where they lay 0.33 eV apart, the triplet lies 0.31 eV higher than the closed shell once the spread carriers have moved with the band edges (0.07 eV higher before). So the spin at −1 is unsure in r²SCAN+rVV10. Our DFT code then ran HSE06 on both spins, each held at its own structure in r²SCAN+rVV10. The higher spin's energy is VASP's for the closed shell plus our DFT code's difference, and its atoms' spins are our DFT code's, by Hirshfeld's partition. In HSE06 the triplet at +1 is 0.11 eV lower than the closed shell, and takes its place. That is too near for HSE06 to settle the spin. In HSE06 the triplet at −1 is 0.02 eV higher than the closed shell. That is too near for HSE06 to settle the spin. At the closed shell's structure instead, the triplet lies 0.04 eV higher than the closed shell. No state with opposed spins and no net moment was sought.", "At a charge of 0 a carrier has a wide orbital, which in so small a cell gains up to 0.14 eV too much by exchange with itself, so it may be bound that much less.", "The 4f electrons of Sm are held in the core, so any band edge, level or trapping that they would bring is left out. Not every starting structure settled in the search for a distortion that traps a hole at a charge of −1, so a lower state at a charge of 0 may have been missed.", "The remaining notes are on the crystal's structure and ground state.", "At its size, the gap in r²SCAN+rVV10 is typically 20 to 40% too narrow, by our tests, and can be under half the real one."]}, "run_times": {"this_property": ["Our DFT code, r²SCAN single point, 2 runs (3 atoms): 3 s (196 k-points) and 4 s (722 k-points) on 4 vCPUs (AMD EPYC).", "Our DFT code, r²SCAN single point with band energies, 3 runs (3 atoms): from 4 s (196 k-points, bands at 37 k-points) to 6 s (432 k-points, bands at 4 k-points) on 4 vCPUs (AMD EPYC), summing to 16 s.", "Our DFT code, HSE06 single point with band energies (3 atoms, 432 k-points, bands at 3 k-points): 39 s on 16 vCPUs (AMD EPYC).", "Our DFT code, r²SCAN DFPT Γ-point phonons, permittivity and Born charges with their ground state (3 atoms, 338 k-points, further k-points of its own for the field's response): 28 s on 4 vCPUs (AMD EPYC).", "pydefect, finite-size charge corrections, 16 runs: 2 to 4 s each on 4 vCPUs, summing to 44 s.", "Our DFT code, r²SCAN+rVV10 relaxation of a supercell's atoms, to compare its spins, 4 runs (48 atoms, 1 k-point): from 54 s (2 steps) to 2.5 min (spin-polarised, 3 steps) on 4 vCPUs (Intel Xeon), summing to 6.7 min.", "Our DFT code, HSE06 single point of a supercell, to compare its spins, 5 runs (48 atoms, 1 k-point): from 87 s to 9.9 min (spin-polarised) on 4 vCPUs (Intel Xeon), summing to 24 min.", "Our DFT code, HSE06 single point of the perfect supercell for the step to the valence-band top (48 atoms, 1 k-point): 23 s on 16 vCPUs (Intel Xeon).", "Our DFT code, HSE06 single point with band edges for the step to the valence-band top (3 atoms, 324 k-points): 15 s on 16 vCPUs (Intel Xeon).", "Its runs, timed or not, include those on the perfect crystal, and the semilocal search for the defect's structures."]}}